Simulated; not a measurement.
{"formula": "Ca5(BO3)3F", "space_group": "Cm", "property": "the gap in a hybrid made for molecules, with unscreened exchange at long range", "method": {"name": "a long-range corrected hybrid, starting from the crystal as relaxed in r²SCAN", "program": "dft", "settings": {"hybrid": "LC-wPBE"}, "run_in": "LC-ωPBE", "as_run": ["The DFT code calculated the crystal as relaxed in r²SCAN, with no atom moved, in LC-ωPBE, which has no exact exchange at short range and 100% at long range, on PBE."], "in_general": "CAM-B3LYP (Yanai et al., 2004) and LC-ωPBE (Vydrov and Scuseria, 2006) lack a crystal's screening. Spin–orbit coupling and zero-point motion are left out. Allowing for those, in our tests CAM-B3LYP's gaps were 1 to 3 eV too wide in semiconductors and main-group oxides, and LC-ωPBE's 4 to 5, reaching 5 and 7 with partly filled d shells. CAM-B3LYP was within about 1 eV in alkali halides and alkaline-earth fluorides. The DFT code gives the levels and the moments. Our own scripts find the band edges, taking levels between the k-mesh's points from a like hybrid of shorter range."}, "notes": ["The DFT code calculated the crystal as relaxed in r²SCAN, with no atom moved, in LC-ωPBE, which has no exact exchange at short range and 100% at long range, on PBE."], "values": {"band_gap_by_LC-ωPBE_in_eV": 11.6}, "structure": {"cell": {"a": 8.122, "b": 16.041, "c": 3.534, "beta": 100.77}, "sites": [["Ca", "2a", 0, 0, 0], ["Ca", "4b", 0.112, 0.3824, 0.2933], ["Ca", "4b", 0.235, 0.1783, 0.6357], ["B", "2a", 0.3542, 0, 0.6758], ["B", "4b", 0.4194, 0.304, 0.0495], ["O", "2a", 0.1822, 0, 0.5869], ["O", "4b", 0.0569, 0.1453, 0.06], ["O", "4b", 0.2639, 0.3272, 0.8476], ["O", "4b", 0.4321, 0.2282, 0.2368], ["O", "4b", 0.4413, 0.0742, 0.7212], ["F", "2a", 0.7952, 0, 0.3928]], "relaxed_in": "r²SCAN", "starting_structure": "a measured one from the Crystallography Open Database"}, "notes_on_the_results": {"notes": ["Band gap (LC-ωPBE): 11.60 eV, direct, at Γ. r²SCAN's own gap is 4.91 eV, and direct."]}, "run_times": {"this_calculation": ["LC-ωPBE single point (18 atoms, 24 k-points): 25 s on 16 vCPUs (AMD EPYC).", "The DFT code, double-range-separated hybrid single point with band energies (18 atoms, 24 k-points, bands at 4 k-points): 2.9 min on 16 vCPUs (Intel Xeon).", "Together these used 52 vCPU-minutes."]}}